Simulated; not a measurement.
{"molecule": "RuCp", "what": "The cross section and rate for the ionisation of (cyclopentadienyl)ruthenium by electrons, with its polarisability, in the gas", "formula": "C5H5Ru", "ligands": {"Cp": "cyclopentadienyl"}, "about": "Each species is calculated as one molecule in vacuum, in its lowest form found. Molecules are chosen to fill series, and some have never been made.", "series": ["The ions of MCp, in the gas", "The ions of RuX, in the gas", "The ions of RuCp(CO)ₙ, in the gas"], "method": {"structure": "The lowest form found of the neutral, a doublet, from starts that the learned potential OrbMol-v2 proposed. It was relaxed in ωB97X-D3(BJ), in PySCF.", "cross_section": "The binary-encounter-Bethe (BEB) model of Kim and Rudd (Phys. Rev. A 50, 3954), a formula with no fitted constant, on the binding and kinetic energies of Hartree–Fock orbitals from PySCF 2.15.1. Those are in def2-TZVP. The level with the largest share (88%) of the orbital that ωB97X-D3(BJ)'s ion lacks is moved to ωB97M-V's vertical ionisation energy, as is any that lies above that, and the others keep Hartree–Fock's energies, which are often too deep. The rates depend strongly on those levels, so they're rougher than the peak. It's the total over all the ions that a collision gives, but leaves out excitation followed by autoionisation. Orbitals of like energies are listed together. Atoms beyond Ne have that basis uncontracted, and SBKJC core potentials, after Huo and Kim (Chem. Phys. Lett. 319, 576). Ionisation from those cores is left out.", "on_G₀W₀'s_levels": "The same sum, on ωB97X-D3(BJ)'s orbitals in that basis, with their binding energies from PySCF's G₀W₀ (density-fitted, by analytic continuation), and with no level moved. Each estimates a band of the photoelectron spectrum, without spin–orbit coupling, though beyond about 20 eV a real band often breaks up into satellites. Levels that DFT puts deeper than 40 eV only keep DFT's energies, and are marked so. A level's make-up is Löwdin's, in the free atoms' orbitals. Each spin has levels of its own, which only roughly stand for the ion's multiplets.", "dipole_and_polarisability": "ωB97M-V without its VV10 term, in PySCF, with all electrons in x2c-TZVPPall and diffuse functions. The polarisability is the electronic part alone, from the dipole in small static fields."}, "checks_against_measurements": ["On 1 measured peak cross section of a transition metal's compound, BEB on Hartree–Fock's levels is off by 0.30 Å² (2.0%), but that is too few to judge. BEB on G₀W₀'s levels is off by 9.7%.", "The rates, and the cross sections away from the peak, aren't checked.", "On 23 measured first photoelectron bands of transition metals' compounds (mostly closed shells), G₀W₀ is off by a mean of 0.25 eV (2.6%) and at most 0.7 eV, which passes the limit of 5% that was set beforehand. Their deeper levels aren't checked.", "On 16 measured polarisabilities (of hydrides, halides, three metallocenes and OsO4), ωB97M-V is off by a mean of 0.31 Å³ (3.6%), which passes the limit of 6% that was set beforehand, as do its trends. It had no case like this one, so this counts as unchecked."], "vertical_ionisation_energy_eV": {"ωB97M-V": 5.72, "PBE0-D3(BJ)": 5.76, "r²SCAN-D4": 5.75, "B2GP-PLYP-D3(BJ)": 5.61, "CCSD(T)": 5.64}, "Hartree–Fock_orbitals_[binding_eV,kinetic_eV,electrons]": [[6.5, 41.8, 1, "moved to the ionisation energy"], [8.2, 51.1, 1], [8.5, 45.3, 1], [8.5, 60.9, 1], [9.1, 34.6, 1], [9.1, 61.8, 1], [9.4, 63.1, 1], [9.9, 63.4, 1], [10.2, 44.8, 1], [10.3, 53.9, 1], [11.4, 51.3, 1], [13.7, 29.1, 2], [14.0, 36.2, 4], [14.8, 34.3, 2], [15.1, 33.5, 1], [15.5, 34.8, 1], [19.1, 26.9, 2], [19.9, 35.6, 4], [25.9, 41.3, 4], [31.3, 39.4, 2], [56.3, 59.6, 1], [58.0, 59.4, 3], [58.9, 59.5, 1], [60.1, 59.1, 1], [85.4, 36.9, 2], [305.3, 435.9, 10]], "BEB_cross_section_Å²": {"8 eV": 0.465, "10 eV": 1.31, "12 eV": 2.67, "15 eV": 4.73, "20 eV": 8.29, "30 eV": 13.2, "50 eV": 17.1, "70 eV": 17.9, "100 eV": 17.3, "200 eV": 13.8, "500 eV": 8.11, "1000 eV": 4.92}, "its_peak": {"eV": 72, "Å²": 17.9}, "BEB_rate_coefficient_for_Maxwellian_electrons_m³_per_s": {"kT = 2 eV": {"value": 1.7e-15, "with_the_methods'_highest_and_lowest_ionisation_energies": [1.7e-15, 1.8e-15]}, "kT = 3 eV": {"value": 8.2e-15, "with_the_methods'_highest_and_lowest_ionisation_energies": [8.1e-15, 8.4e-15]}, "kT = 5 eV": {"value": 3.6e-14, "with_the_methods'_highest_and_lowest_ionisation_energies": [3.6e-14, 3.7e-14]}, "kT = 10 eV": {"value": 1.5e-13, "with_the_methods'_highest_and_lowest_ionisation_energies": [1.5e-13, 1.5e-13]}}, "on_G₀W₀'s_levels": {"G₀W₀_levels_[binding_eV,kinetic_eV,electrons,make-up]": [[5.6, 48.1, 1, "48% C 2p, 46% Ru 4d"], [6.7, 59.7, 2, "88% Ru 4d"], [7.1, 60.5, 2, "88% Ru 4d"], [7.3, 62.0, 1, "91% Ru 4d"], [7.6, 62.8, 1, "91% Ru 4d"], [9.2, 37.1, 1, "78% C 2p"], [9.6, 39.8, 2, "72% C 2p, 25% Ru 4d"], [9.8, 45.2, 1, "57% C 2p, 38% Ru 4d"], [12.6, 29.5, 2, "90% C 2p"], [12.9, 36.6, 4, "78% C 2p"], [13.8, 34.9, 3, "67% C 2p, 26% H 1s"], [14.0, 35.0, 1, "64% C 2p, 25% H 1s"], [17.4, 27.1, 2, "53% C 2p, 29% H 1s"], [17.8, 36.5, 4, "47% C 2p, 26% C 2s"], [22.3, 42.3, 4, "54% C 2s, 29% C 2p"], [26.5, 40.1, 2, "61% C 2s, 23% C 2p"], [50.8, 60.0, 3, "99% Ru 4p", "DFT's"], [51.7, 59.6, 3, "98% Ru 4p", "DFT's"], [74.6, 37.3, 2, "96% Ru 4s", "DFT's"], [279.5, 435.5, 10, "99% C 1s", "DFT's"]], "BEB_cross_section_Å²": {"8 eV": 0.976, "10 eV": 2.56, "12 eV": 4.34, "15 eV": 7.13, "20 eV": 11.4, "30 eV": 17.0, "50 eV": 21.1, "70 eV": 21.7, "100 eV": 20.8, "200 eV": 16.2, "500 eV": 9.47, "1000 eV": 5.72}, "its_peak": {"eV": 67, "Å²": 21.7}, "BEB_rate_coefficient_for_Maxwellian_electrons_m³_per_s": {"kT = 2 eV": 2.9e-15, "kT = 3 eV": 1.3e-14, "kT = 5 eV": 5.3e-14, "kT = 10 eV": 2e-13}, "agreement": "Its first level, at 5.58 eV, is 2% below ωB97M-V's vertical ionisation energy without its spin–orbit shift. Its peak is 21% above that on Hartree–Fock's levels, and its rate at kT = 3 eV is 59% above theirs."}, "in_ωB97M-V": {"dipole_moment_D": 1.66, "mean_polarisability_Å³": 13.5}, "atoms_in_ωB97X-D3(BJ)_Å": "Ru 0.000 0.000 0.000; C -0.900 1.963 -0.245; C 0.057 1.962 0.804; C 1.355 1.623 0.247; C 1.199 1.399 -1.144; C -0.209 1.519 -1.427; H -1.944 2.224 -0.171; H -0.129 2.221 1.836; H 2.282 1.590 0.800; H 1.977 1.166 -1.855; H -0.662 1.387 -2.400", "run_times": ["ωB97X-D3(BJ) relaxations of a neutral species, with its vibrations, and its single points in four functionals and with spin–orbit coupling, and its ions at that structure, its Hartree–Fock orbitals and its dipole in small fields, in PySCF (11 atoms): 1,467 s on 8 vCPUs (AMD EPYC).", "ωB97X-D3(BJ) single points of a neutral and its cation, with the neutral's Hartree–Fock orbitals and G0W0 levels, in PySCF (11 atoms): 80 s on 4 vCPUs (AMD EPYC)."]}